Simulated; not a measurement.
{"formula": "NaMnTiS3", "space_group": "P-1", "property": "relaxed structure and formation energy", "method": {"name": "r²SCAN", "program": "dft", "known_error": "On compounds other than oxides and halides in our tests, it missed measured formation enthalpies by 0.06 eV per atom and volumes by 1.6% on average. Its competing phases and elements may have used any of our builds. Put on one zero, their energies agreed within 0.13 meV per atom in nine of ten, but about one magnetic run in fifty ended in another state."}, "notes": ["A learned potential took the relaxation's first steps, and DFT finished it. No distortion of lower symmetry was looked for, except any that an order of spins or orbitals brings, so the crystal may be unstable against one.", "The hull is built from a list of measured and predicted phases of these elements, in the same method. Most of those were relaxed by a learned potential and then loosely by DFT, which in a few left the potential's cell as it was.", "In our tests the cohesive energies of 22 transition metals missed by 0.4 eV per atom on average, and a compound carries its elements' errors in proportion.", "A label such as Na1 counts that element's sites, in the structure's order.", "The formation energy is relative to bcc Na, antiferromagnetic δ-Mn (lower in r²SCAN than its usual form), ω-Ti (lower in r²SCAN than its usual form) and orthorhombic S₈.", "Our list of phases has no other structure of this formula, so none was compared.", "r²SCAN can choose the wrong magnetic order, or give one to a crystal that really has none."], "caution": "Some of these results are doubtful; see the notes after them.", "structure": {"cell": {"a": 6.869, "b": 7.268, "c": 10.508, "alpha": 69.96, "beta": 83.79, "gamma": 74.33}, "sites": [["Na", "2i", 0.4808, 0.0267, 0.2009], ["Na", "2i", 0.481, 0.4804, 0.3035], ["Mn", "2i", 0.0644, 0.8554, 0.7432], ["Mn", "2i", 0.0687, 0.3535, 0.7612], ["Ti", "1a", 0, 0, 0], ["Ti", "1c", 0, 0.5, 0], ["Ti", "2i", 0.0018, 0.2509, 0.4884], ["S", "2i", 0.1471, 0.8395, 0.2484], ["S", "2i", 0.1561, 0.3399, 0.2485], ["S", "2i", 0.244, 0.4165, 0.5556], ["S", "2i", 0.2445, 0.7153, 0.9422], ["S", "2i", 0.2509, 0.9185, 0.5454], ["S", "2i", 0.2571, 0.21, 0.9516]], "relaxed_in": "r²SCAN", "before_relaxation": {"source": "a calculated one from the Alexandria database", "space_group": "Cmcm", "cell": {"a": 3.574, "b": 13.285, "c": 9.515}, "sites": [["Na", "4c", 0, 0.2489, 0.25], ["Mn", "4c", 0, 0.532, 0.25], ["Ti", "4a", 0, 0, 0], ["S", "4c", 0, 0.9234, 0.25], ["S", "8f", 0, 0.3734, 0.5519]]}}, "values": {"formation_energy_eV_per_atom": -1.347, "energy_above_hull_meV_per_atom": 91, "cohesive_energy_eV_per_atom": 4.32, "band_gap_eV": 0.25, "gap_is_direct": false, "least_direct_gap_eV": 0.35, "density_g_per_cm3": 3.11, "volume_Å3_per_atom": 19.77, "magnetic_order": "ferrimagnetic", "kind_of_order_is_decided_in_this_method": false, "net_moment_μB_per_formula_unit": 0.0, "dimensions_of_bonding": 3, "is_polar": false, "nearest_neighbours_Å": {"Mn–S": 2.27, "Ti–S": 2.47, "Na–S": 2.86}, "neighbours": {"Na1": "7 S (5 at 2.86 to 2.95 and 2 at 3.55 to 3.58 Å) and 1 Mn at 3.50 Å [1 more S at 3.70 Å]", "Na2": "7 S (5 at 2.88 to 2.99 and 2 at 3.50 to 3.53 Å) and 2 Mn at 3.51 and 3.53 Å [1 more S at 3.92 Å]", "Mn1": "4 S (1 at 2.29, 1 at 2.31 and 2 at 2.32 Å) and 4 Ti at 2.91 to 3.16 Å [MnS₄ tetrahedron, angles 104 to 116°]", "Mn2": "4 S (1 at 2.27, 2 at 2.32 and 1 at 2.33 Å) and 3 Ti (1 at 2.99, 1 at 3.02 and 1 at 3.12 Å) [MnS₄ tetrahedron, angles 102 to 117°]", "Ti1 and Ti2": "6 S at 2.49 to 2.68 Å and 4 Mn at 2.99 to 3.16 Å [TiS₆ octahedron, angles 85 to 95°]", "Ti3": "6 S at 2.47 to 2.76 Å and 3 Mn (1 at 2.91, 1 at 3.12 and 1 at 3.15 Å) [TiS₆ octahedron, uneven bonds, angles 84 to 99°]", "S1 and S2": "2 Mn at 2.32 to 2.33 Å (101 to 105° apart), 2 Ti at 2.56 to 2.76 Å and 2 Na at 2.86 to 2.90 Å", "S3 and S6": "1 Mn at 2.27 to 2.32 Å, 2 Ti at 2.47 to 2.57 Å and 3 Na (2 at 2.89 to 2.92 and 1 at 3.53 to 3.55 Å)", "S4 and S5": "1 Mn at 2.29 to 2.31 Å, 2 Ti at 2.47 to 2.50 Å and 2 Na (1 at 2.95 to 2.99 and 1 at 3.50 to 3.58 Å)"}, "shortest_distances_of_other_pairs_Å": {"Ti–Ti": 3.58, "Mn–Mn": 3.58, "Na–Na": 3.74, "Na–Ti": 3.93}, "lowest_mixture_of_other_formulas": [{"formula": "NaTiS2", "space_group": "R-3m", "share_of_atoms": 0.667, "formation_energy_eV_per_atom": -1.597, "structure_is_from": "the Materials Project"}, {"formula": "MnS", "space_group": "F-43m", "share_of_atoms": 0.333, "formation_energy_eV_per_atom": -1.12, "structure_is_from": "the Materials Project"}], "energy_above_that_mixture_meV_per_atom": 91}, "notes_on_the_results": {"notes": ["The crystal's relaxation began in space group Cmcm with 12 atoms in the primitive cell, and didn't keep that symmetry.", "Through its 7 S, each Na shares faces with 2 Na, edges with 1 Na, 3 Mn and 4 Ti, and corners with 2 Na, 3 Mn and 6 Ti. Through its 4 S, Mn1 shares edges with 3 Na and 4 Ti, and corners with 2 Na and 2 Mn (Mn–S–Mn 101 to 105°). Through its 4 S, Mn2 shares edges with 3 Na and 4 Ti, and corners with 4 Na and 2 Mn (Mn–S–Mn 101 to 105°). Through its 6 S, each Ti shares edges with 4 Na, 4 Mn and 2 Ti, and corners with 6 Na and 2 Ti (Ti–S–Ti 134 to 138°).", "The MnS in the mixture lies 45 meV per atom below its usual form, which is in space group Fm-3m (COD 9008675).", "The magnetic order is undecided, since the runs disagree on how the lowest states rank.", "Against the structure on which the magnetic orders were first compared, the lowest one's relaxation strains the crystal by up to 2.4% and shifts atoms by up to 0.52 Å.", "The band gap runs from the top of the valence bands at the zone-boundary point k = (0, 0.5, 0.5) in the spin of the negative moments to the bottom of the conduction bands at the zone-boundary point k = (0.5, 0, 0) in the other. The least direct gap within one spin lies at the zone-boundary point k = (0.5, 0, 0.5). Here k is in the reciprocal axes of the conventional cell.", "Calculated moments can open a gap as narrow as this crystal's in one that is really a metal, as r²SCAN's do in TaSe₂, though a real gap may also be wider."]}, "run_times": {"relaxation_and_ground_state": ["The learned potential PET-OMat, first guess at the structure, which DFT may not use (12 atoms): 9 s on 4 vCPUs (Intel Xeon).", "r²SCAN single point, 2 runs (12 atoms, spin-polarised): 50 s (40 k-points) and 51 s (144 k-points, light settings) on 4 vCPUs (Intel Xeon).", "r²SCAN single point (24 atoms, 24 k-points, spin-polarised): 35 s on 16 vCPUs (Intel Xeon).", "r²SCAN relaxation, 4 runs (spin-polarised): from 28 s (12 atoms, 180 k-points, 7 steps) to 6.6 min (24 atoms, 90 k-points, 14 steps) on 16 vCPUs (Intel Xeon), summing to 10 min.", "r²SCAN single point, 3 runs (12 atoms, spin-polarised, light settings): from 22 s to 54 s (both of those: 144 k-points) on 4 vCPUs (Intel Xeon), summing to 1.8 min.", "r²SCAN single point, 14 runs (spin-polarised): from 9 s (12 atoms, 180 k-points, light settings) to 1.9 min (24 atoms, 196 k-points) on 16 vCPUs, summing to 8.8 min.", "r²SCAN single point with band energies, 2 runs (24 atoms, 90 k-points, spin-polarised): 37 s (bands at 191 k-points) and 84 s (bands at 74 k-points) on 16 vCPUs.", "Together these used 6.0 vCPU-hours."]}}